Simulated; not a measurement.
{"formula": "Hf4MnRu5", "space_group": "P4/mmm", "property": "Mössbauer parameters", "of": {"nucleus": "99Ru"}, "method": {"name": "r²SCAN", "program": "dft", "known_error": "In our tests its isomer shifts missed 11 measured ones by 0.06 mm/s on average, of a range of 1.9."}, "notes": ["The parameters are for atoms at rest. Velocities are for the γ ray of 89.4 keV. The coupling is eQVzz, for the excited level's tabulated quadrupole moment Q of +231 mb (Stone, IAEA, INDC(NDS)-0833, 2021). A site's number counts its element's sites in the structure's order.", "The hyperfine field rests on the calculated magnetic order, leaves out its orbital and dipolar parts, which can be as large, and isn't given as a value. In our tests on two oxides, with parallel spins, it was 0.9 and 2.9 times the measured one.", "The isomer shift is against Ru metal, from the density at the nucleus by a straight line that is fitted to the measured shifts of 11 sites. Four of those are complex ions, which we calculated in salts of our own choice. We haven't compared this nucleus's calculated couplings with measured ones.", "Spin–orbit coupling is left out, which can move the gradients at and beside Hf. In our tests it moved some heavy elements' by next to nothing, and Bi's in Bi₂Se₃ by over half.", "The gradients are those of the magnetic state, whose order, uneven filling of the orbitals or slight distortion can give a site a gradient or an asymmetry that the structure's symmetry forbids.", "The remaining notes are on the crystal's structure and ground state.", "A non-collinear magnetic order, of which none was calculated, may be lower.", "r²SCAN can give a metal moments that are too large, or that the real one lacks, and can choose the wrong order."], "values": {"sites": {"Ru1": {"isomer_shift_mm_per_s": -0.09, "quadrupole_coupling_mm_per_s": 0.02, "Vzz_1e21_V_per_m2": 0.21, "asymmetry": 0.45, "Vzz_axis": "along c", "contact_hyperfine_field_T": null}, "Ru2": {"isomer_shift_mm_per_s": -0.19, "quadrupole_coupling_mm_per_s": -0.2, "Vzz_1e21_V_per_m2": -2.63, "asymmetry": 0.17, "Vzz_axis": "towards a neighbouring Ru", "contact_hyperfine_field_T": null}, "Ru3": {"isomer_shift_mm_per_s": -0.09, "quadrupole_coupling_mm_per_s": 0.05, "Vzz_1e21_V_per_m2": 0.63, "asymmetry": 0.07, "Vzz_axis": "along c", "contact_hyperfine_field_T": null}}, "mean_isomer_shift_mm_per_s": -0.13}, "structure": {"cell": {"a": 3.212, "c": 15.785}, "sites": [["Hf", "2g", 0, 0, 0.1897], ["Hf", "2g", 0, 0, 0.3965], ["Mn", "1a", 0, 0, 0], ["Ru", "1d", 0.5, 0.5, 0.5], ["Ru", "2h", 0.5, 0.5, 0.0935], ["Ru", "2h", 0.5, 0.5, 0.2966]], "relaxed_in": "r²SCAN", "starting_structure": "a calculated one from the Alexandria database"}, "ground_state": {"method": "r²SCAN", "program": "dft", "energy_above_hull_meV_per_atom": 20, "magnetic_order": "antiferromagnetic"}, "notes_on_the_results": {"notes": ["At Ru1 the calculation gives a contact hyperfine field of size 1.0 T.", "At Ru2 the calculation gives a contact hyperfine field of size 6.7 T.", "At Ru3, a coarser mesh of k-points changes the quadrupole coupling by 0.01 mm/s.", "At Ru3 the calculation gives a contact hyperfine field of size 1.7 T.", "By Löwdin's projections, Ru1's d orbitals hold 7.43 electrons, and dxy + dx²−y² − (dxz + dyz)/2 − dz² is 0.00, with z along the axis of Vzz; Ru2's d orbitals hold 7.51 electrons, and dxy + dx²−y² − (dxz + dyz)/2 − dz² is −0.06, with z along the axis of Vzz; Ru3's d orbitals hold 7.43 electrons, and dxy + dx²−y² − (dxz + dyz)/2 − dz² is +0.01, with z along the axis of Vzz. These counts move charge from anions to cations, so they compare only between sites with like neighbours, and to about 0.03 electron. A positive imbalance makes Vzz more positive, but uneven p orbitals, which aren't counted, often outweigh it."]}, "run_times": {"this_property": ["r²SCAN single point with electric field gradients, 2 runs (40 atoms, spin-polarised): 2.3 min (84 k-points) and 4.0 min (180 k-points) on 16 vCPUs (AMD EPYC).", "r²SCAN single point (40 atoms, 128 k-points, spin-polarised): 4.5 min on 16 vCPUs (AMD EPYC).", "Together these used 2.9 vCPU-hours."]}}